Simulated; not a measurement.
{"subject": "Diffusion of one Pb adatom on Zn(0001)", "series": ["Adatoms on Zn(0001), in which the adatom changes", "Pb adatoms on metals' close-packed faces, in which the substrate's metal changes"], "substrate": "The cell has Zn₆₄ and one adatom, in 10.38 × 10.38 Å at 60°, and is 22.8 Å high. It was cut from the hcp crystal (a = 2.594 Å in r²SCAN+rVV10, and r²SCAN+rVV10's c/a of 1.881), with close-packed rows along x, and its lowest 32 atoms are held. The clean slab was relaxed in each semilocal method, also from one random shake, which found nothing lower by over 0.02 eV. No other reconstruction was tried, whatever the real face does.", "method": {"r²SCAN+rVV10": "Plane-wave PAW in our DFT code, with a cutoff of 450 eV (the middle of a smooth one), 3 × 3 k-points centred on Γ, Gaussian smearing of 0.15 eV extrapolated to zero, and a dipole correction. Sites and saddles were run without spin, unless a test of each found a lower magnetic state. Each site and saddle is converged to 0.03 eV/Å on DFT's own forces, and each saddle's DFT curvature along its path is negative or nearly zero, unless a doubt says otherwise. Forces had an SCF tolerance of 1e-6 eV an atom, which is looser than the default. Each energy had the default, and the program's search for lower electronic states.", "PBEsol": "Converged in the same way at its own lattice constant (+0.1%), with a cutoff of 420 eV. Its points began at r²SCAN+rVV10's, and it had no search of its own for other sites or paths.", "RPBE": "Converged in the same way at its own lattice constant (+3.2%), with a cutoff of 420 eV. Its points began at r²SCAN+rVV10's, and it had no search of its own for other sites or paths.", "search": "The learned potential PET-MAD-S v1.6.0, corrected to this case's 14 r²SCAN+rVV10 points, proposed the structures. From 6 unlike places it found 1 site and traced 2 paths between sites, and 2 exchanges with one surface atom, of which DFT followed the lowest if it came within about 0.6 eV of the hops. Every energy here is DFT's, but which sites a saddle joins, and the stability of each point in other directions, rest on that corrected potential. An exchange that DFT didn't follow can still end far below the adatom's lowest site.", "left_out": "The energies have no zero-point or thermal part, and no spin–orbit coupling. The cell is neutral, and the surface has no defects but those named."}, "known_errors": ["Against 87 measured barriers on flat faces, mostly of metals, r²SCAN+rVV10's median error is 26% (0.08 eV), more often too high than too low, which misses our mark of 20%. Between cases that share an adatom or a substrate and differ by over 0.1 eV, it has the right order in 169 of 186 pairs, with a mean error of 47% of the mean difference. The measurements have errors too, and those of different laboratories sometimes differ severalfold. On the 67 that all three have, the median errors are 25% in r²SCAN+rVV10, 26% in PBEsol and 19% in RPBE.", "Against 26 measured adsorption energies of metal atoms, nearly all on metals, r²SCAN+rVV10's median error is 26% (0.53 eV; always guessing the measured median gives 15%), and it binds too strongly in 21. That misses our mark of 10%.", "A harder search from other starts, begun on another potential, was made for 24 random cases of this sort. It changed none of 31 barriers by over 0.03 eV, and 2 more had a value in only one of the searches. Rearranged structures are only met by chance, and it met one over 0.1 eV below the usual search's lowest in 1 of those cases. In one its lowest site was 1.6 eV (20%) higher.", "In 15 random cases on flat metals, two more layers with a finer k-mesh and more vacuum changed barriers by a mean of 0.01 eV (2% of their mean size) and at most 0.03 eV, and adsorption energies by a mean of 0.04 eV (1% or less of their mean size) and at most 0.14 eV. In 1 case the larger cell gave no barrier. In one more the two cells' lowest sites were unlike structures, 2.8 eV apart.", "In 11 random cases on flat metals, a wider cell changed barriers by a mean of 0.01 eV (3% of their mean size) and at most 0.07 eV, and adsorption energies by a mean of 0.04 eV (1% of their mean size) and at most 0.11 eV. In one more the two cells' lowest sites were unlike structures, 1.1 eV apart."], "meanings": "An adsorption energy is from the clean slab and the free atom, and is negative where the atom binds. A barrier for hopping is the highest saddle on the lowest route that was found from the adatom's lowest site to a copy of it, less that site's energy. A structure counts as rearranged, and not as a site, if an atom of the slab has left its place, or if the adatom lies over 2 Å below where it would touch the slab from above (by covalent radii).", "energies_eV": {"barrier for hopping, in the easiest direction": {"r²SCAN+rVV10": 0.041, "PBEsol": 0.041, "RPBE": 0.023}, "adsorption energy": {"r²SCAN+rVV10": -2.322, "PBEsol": -2.555, "RPBE": -1.783}}, "agreement_between_methods": ["The barrier for hopping spans 0.018 eV among these 3 methods, or 51% of their mean size.", "The adsorption energy spans 0.772 eV among these 3 methods, or 35% of their mean size.", "They agree on the sign of each energy that more than one of them gives."], "second_code": "r²SCAN+rVV10 single points in VASP, on our DFT code's structures in that functional, at 600 eV and with its own PAW datasets, put the barrier for hopping in the easiest direction at 0.043 eV. That is +0.002 eV (+4%) from our DFT code's, and VASP's largest force on a free atom is 0.03 eV/Å.", "rates_per_second": {"about": "At 25, 100, 250 and 400 °C, for crossing one copy of that saddle from the site that its barrier counts from, by transition-state theory with no tunnelling or recrossing. Every method takes r²SCAN+rVV10's prefactors, which treat the adatom alone, on a held slab, as a quantum harmonic oscillator. The prefactors haven't been checked against measurements, and an error of 0.1 eV in a barrier changes a rate 49-fold at 25 °C and 5.6-fold at 400 °C.", "hopping, in the easiest direction": {"prefactor": "1.1e12, 1.1e12, 1.1e12, 1.1e12 (from vibrations of 1.1, 1.2 and 2.9 THz at the site, and 1.2 and 2.9 THz across the saddle)", "note": "The barrier is under 3 kT from 25 °C in r²SCAN+rVV10, PBEsol and RPBE. The motion is then no longer by separate hops, and the rate is only a scale.", "r²SCAN+rVV10": "2.3e11, 3.2e11, 4.5e11, 5.6e11", "PBEsol": "2.3e11, 3.2e11, 4.5e11, 5.6e11", "RPBE": "4.6e11, 5.5e11, 6.8e11, 7.6e11", "fastest_over_slowest": "2, 1.8, 1.5, 1.4"}}, "routes_in_r²SCAN+rVV10": {"barrier for hopping, in the easiest direction": "Routes of this height span the whole plane. On the corrected potential one of them has 2 moves, of 1.2 and 1.4 Å, and advances by (2.6, 0.0) Å."}, "sites_and_saddles_in_r²SCAN+rVV10": {"lowest site": {"place": "a bridge", "nearest_neighbours_A": "2 Zn at 2.78, 1 Zn at 2.90, 1 Zn at 2.98", "height_over_the_clean_slab's_outermost_atom_A": 2.22, "most_displaced_atom_of_the_slab": "Zn, by 0.33 Å", "adatom's_Bader_charge_e": 0.12, "adatom's_Hirshfeld_moment_muB": 0.0, "change_in_the_work_function_eV": -0.03, "atoms_around_the_adatom_A": "Pb 0.00 0.00 0.00; Zn 0.73 -1.17 -2.41; Zn -0.65 1.23 -2.40; Zn -1.90 -1.09 -1.90; Zn 1.96 1.14 -1.93; Zn -0.61 -3.36 -2.20; Zn -3.22 1.16 -2.20; Zn 3.31 -1.10 -2.24; Zn 0.70 3.42 -2.24"}, "saddle of the hop": {"energy_over_the_lowest_site_eV": 0.041, "place": "0.7 Å from an fcc hollow (above no atom of the second layer)", "nearest_neighbours_A": "1 Zn at 2.71, 2 Zn at 2.86", "height_over_the_clean_slab's_outermost_atom_A": 2.17, "most_displaced_atom_of_the_slab": "Zn, by 0.41 Å", "adatom's_Bader_charge_e": 0.13, "adatom's_Hirshfeld_moment_muB": 0.0, "change_in_the_work_function_eV": -0.06, "adatom's_rough_share_of_the_motion_along_the_path": 0.69, "atoms_around_the_adatom_A": "Pb 0.00 0.00 0.00; Zn 0.00 -0.88 -2.57; Zn 1.32 1.51 -2.04; Zn -1.32 1.51 -2.04; Zn 2.57 -0.77 -1.99; Zn -2.57 -0.77 -1.99; Zn 1.30 -3.05 -2.18; Zn -1.31 -3.06 -2.18"}}, "clean_surface": {"work_function_eV": {"r²SCAN+rVV10": 3.97, "PBEsol": 3.94, "RPBE": 3.68}, "top_layer's_d_band_centre_from_the_Fermi_level_eV": {"r²SCAN+rVV10": {"Zn": -7.55}}}, "free_atom": {"moment_muB": {"r²SCAN+rVV10": 2.0, "PBEsol": 2.0, "RPBE": 2.0}, "has_fractional_occupations_in": ["PBEsol"]}, "run_times": ["r²SCAN+rVV10 relaxation of a bulk metal in our DFT code (2 atoms): 10 s on 8 vCPUs (AMD EPYC).", "r²SCAN+rVV10 relaxation of a clean slab in our DFT code (64 atoms): 138 s on 16 vCPUs (AMD EPYC).", "search for sites and paths on the learned potential PET-MAD-S v1.6.0 (65 atoms): 299 s on 8 vCPUs (AMD EPYC).", "r²SCAN+rVV10 single points that steer the search in our DFT code, 3 runs (65 atoms): 10 to 22 s each on one H100.", "search for sites and paths on the learned potential PET-MAD-S v1.6.0, corrected to the DFT points so far, 3 runs (65 atoms): 135 to 258 s each on 8 vCPUs (AMD EPYC, Intel Xeon).", "r²SCAN+rVV10 points that settle a minimum, and its search for lower states, in our DFT code (65 atoms): 37 s on one H100.", "r²SCAN+rVV10 points that settle a saddle, and its search for lower states, in our DFT code, 2 runs (65 atoms): 38 to 43 s each on one H100.", "r²SCAN+rVV10 single point of a clean slab, with the search for lower states, in our DFT code (64 atoms): 156 s on 16 vCPUs (AMD EPYC).", "r²SCAN+rVV10 states of a free atom in our DFT code (1 atoms): 122 s on 8 vCPUs (AMD EPYC).", "r²SCAN+rVV10 single points for the adatom's vibrations in our DFT code, 2 runs (65 atoms): 19 to 21 s each on one H100.", "PBEsol relaxation of a bulk metal in our DFT code (2 atoms): 8 s on 8 vCPUs (AMD EPYC).", "PBEsol relaxation of a clean slab in our DFT code, 2 runs (64 atoms): 14 to 156 s each on 16 vCPUs (AMD EPYC).", "PBEsol single point of a clean slab, with the search for lower states, in our DFT code (64 atoms): 84 s on 16 vCPUs (AMD EPYC).", "PBEsol states of a free atom in our DFT code (1 atoms): 67 s on 8 vCPUs (AMD EPYC).", "PBEsol points that settle a minimum, and its search for lower states, in our DFT code (65 atoms): 24 s on one H100.", "PBEsol points that settle a saddle, and its search for lower states, in our DFT code, 2 runs (65 atoms): 32 to 35 s each on one H100.", "RPBE relaxation of a bulk metal in our DFT code (2 atoms): 8 s on 8 vCPUs (AMD EPYC).", "RPBE relaxation of a clean slab in our DFT code, 2 runs (64 atoms): 20 to 102 s each on 16 vCPUs (AMD EPYC, Intel Xeon).", "RPBE single point of a clean slab, with the search for lower states, in our DFT code (64 atoms): 134 s on 16 vCPUs (Intel Xeon).", "RPBE states of a free atom in our DFT code (1 atoms): 34 s on 8 vCPUs (AMD EPYC).", "RPBE points that settle a minimum, and its search for lower states, in our DFT code (65 atoms): 26 s on one H100.", "RPBE points that settle a saddle, and its search for lower states, in our DFT code, 2 runs (65 atoms): 30 to 35 s each on one H100."]}